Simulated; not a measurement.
{"formula": "Sc2AgZn16", "space_group": "R3m", "property": "orbital make-up of the electronic states", "method": {"name": "r²SCAN, with Löwdin's projections of the states", "program": "our DFT code", "known_error": "In our tests on 61 crystals, our DFT code and VASP agreed within 0.05 eV on a centre and 1 point on a share nine times in ten, but another choice of orbitals often changes a share by 10 to 60% of itself, and typically moves a centre by 0.1 eV, or by 0.3 for an early metal's d and 0.7 for a metal's p."}, "notes": ["Our DFT code projects the states on free atoms' orbitals, made orthogonal by Löwdin's method, and our own script averages over energy, so counts and shares are approximate.", "A shell's centre is the mean energy of the middle 80% of its filled states, over all its element's atoms, and its marks are the means around their 10% and 90% points. Its count includes its share of the bonds, so a formally empty shell has one too.", "In our tests against measurement (in arXiv:1505.05245 and arXiv:2007.11150), r²SCAN put the d states of Zn and Cd 1.6 to 3.2 eV too high.", "Energies are from the Fermi level, and states are counted down to −12 eV, or −17 for Sc 3d and Zn 3d. A shell may have gaps between its marks, so its centre is a mean and needn't be a level. Weight in a distant band can pull a mark far out, and the centre too.", "Densities of states are of both spins, and are converged to about 5%, except beside narrow peaks and in dips. Those at the Fermi level are averaged over about 0.1 eV, so beside a steep edge they take in its tail.", "The d shell of Sc is wide enough to take in part of the neighbours' states, so its weight in the filled states and at the Fermi level can be too high."], "caution": "Some of these results are doubtful; see the notes after them.", "values": {"filled_shells": {"Sc 3d": {"electrons_per_atom": 2.3, "centre_eV": -1.56, "lower_mark_eV": -5.6, "upper_mark_eV": -0.2}, "Ag 4d": {"electrons_per_atom": 9.8, "centre_eV": -5.4, "lower_mark_eV": -6.9, "upper_mark_eV": -4.4}, "Zn 3d": {"electrons_per_atom": 10.0, "centre_eV": -7.85, "lower_mark_eV": -8.6, "upper_mark_eV": -7.2}}, "states_at_the_fermi_level_per_eV_per_atom": 0.29, "mean_states_per_eV_per_atom_in_ranges_from_the_fermi_level": {"−1.5 to 0 eV": 0.33, "−0.3 to 0 eV": 0.32, "0 to 0.3 eV": 0.28, "0 to 1.5 eV": 0.27}, "shares_at_the_fermi_level_percent": {"Sc 3d": 39, "Zn 3d": 2, "Ag 4d": 1, "the rest": 59}, "states_at_the_fermi_level_per_eV_per_atom_of_its_element": {"Sc 3d": 1.08, "Ag 4d": 0.032, "Zn 3d": 0.007}}, "structure": {"cell": {"a": 8.768, "c": 12.888}, "sites": [["Sc", "3a", 0, 0, 0], ["Sc", "3a", 0, 0, 0.3268], ["Ag", "3a", 0, 0, 0.5659], ["Zn", "3a", 0, 0, 0.7726], ["Zn", "9b", 0.1614, 0.8386, 0.1495], ["Zn", "9b", 0.168, 0.832, 0.4976], ["Zn", "9b", 0.1726, 0.8274, 0.8451], ["Zn", "18c", 0.0311, 0.364, 0.3307]], "relaxed_in": "r²SCAN", "starting_structure": "a calculated one from the Alexandria database"}, "ground_state": {"method": "r²SCAN", "program": "our DFT code", "energy_above_hull_meV_per_atom": 2, "magnetic_order": "none"}, "notes_on_the_results": {"notes": ["Within 1.5 eV of the Fermi level the density of states, per eV and atom and averaged over about 0.1 eV, is highest (0.48) at the upper end of that range. Within 1.5 eV of the Fermi level it is lowest (0.21) at +0.40 eV.", "The rest of the states lies in shells that aren't named, such as most elements' outer s, or in no orbital, as between the atoms. At the Fermi level it is so large that the named shells are a poor description. Most metals' empty p shells aren't projected on, so their neighbours' counts and shares take in part of that weight."]}, "run_times": {"this_property": ["Our DFT code, r²SCAN single point with density of states (19 atoms, 6×6×6 k-mesh, 10×10×10 k-mesh for the density of states): 66 s on 16 vCPUs (AMD EPYC)."]}}